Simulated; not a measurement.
{"formula": "Zr3Ni3Sb4", "space_group": "I-43d", "property": "electronic permittivity and Born charges", "method": {"name": "HSE06 perturbation theory, with the ions held, on the structure from r²SCAN", "program": "dft", "known_error": "In our tests of HSE06 on 19 crystals without moments, the electronic permittivity was typically 2% from the measured one, and at worst 35% too low."}, "notes": ["The indices and the reflectance, at normal incidence, hold well below the gap and above the vibrations, and the polarisability is by Clausius and Mossotti's relation.", "Tensors have x along a and y in the plane of a and b, and a Born tensor is that of the atom at its site's listed position, with a row for each direction of the field.", "The structure's stability wasn't tested in HSE06.", "The values leave out spin–orbit coupling."], "caution": "Some of these results are doubtful; see the notes after them.", "structure": {"cell": {"a": 9.093}, "sites": [["Zr", "12a", 0.375, 0, 0.25], ["Ni", "12b", 0.875, 0, 0.25], ["Sb", "16c", 0.0812, 0.0812, 0.0812]], "relaxed_in": "r²SCAN", "starting_structure": "a measured one from the Crystallography Open Database"}, "values": {"electronic_permittivity": 28.0, "refractive_index": 5.29, "principal_refractive_indices": [5.288, 5.288, 5.288], "birefringence": 0.0, "reflectance_below_the_gap": 0.465, "electronic_polarisability_Å3_per_formula_unit": 40.4, "electronic_permittivity_tensor": [[28.0, 0, 0], [0, 28.0, 0], [0, 0, 28.0]], "born_charges_e": [{"site": "Zr", "mean": 4.69, "tensor": [[4.99, 0, 0], [0, 4.54, 0.15], [0, -0.15, 4.54]]}, {"site": "Ni", "mean": -3.89, "tensor": [[-4.03, 0, 0], [0, -3.82, -0.45], [0, 0.45, -3.82]]}, {"site": "Sb", "mean": -0.6, "tensor": [[-0.6, -0.48, 0.11], [0.11, -0.6, -0.48], [-0.48, 0.11, -0.6]]}]}, "ground_state": {"method": "r²SCAN", "program": "dft", "energy_above_hull_meV_per_atom": 16, "magnetic_order": "none"}, "notes_on_the_results": {"notes": ["Where the gap without exact exchange is narrow or closed, as it is here, HSE06's electronic permittivity can be far off.", "The remaining notes are on the crystal's structure and ground state.", "Without spin–orbit coupling, a narrow gap in r²SCAN of a compound of Sb, Te, Hg or Tl can be too wide as well as too narrow."]}, "run_times": {"this_property": ["HSE06 single point (20 atoms, 3×3×3 k-mesh): 65 s on 16 vCPUs (AMD EPYC).", "HSE06 DFPT permittivity and Born charges with their ground state (20 atoms, 3×3×3 k-mesh, 10×10×10 k-mesh for the field's response in a reduced basis, 2×2×2 k-mesh for the exact exchange in that response): 29 min on 32 vCPUs (AMD EPYC).", "Together these used 16 vCPU-hours."]}}